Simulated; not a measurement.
{"formula": "Sc3Mg3Pt2Au", "space_group": "P-62m", "property": "electric field gradients and quadrupole couplings", "method": {"name": "r²SCAN", "program": "dft", "known_error": "These runs use's own PAW data, which differ from the ground state's."}, "notes": ["The gradients are for atoms at rest. Vzz is the tensor's principal value of largest size. A coupling is the size of eQVzz/h, for the isotope's tabulated quadrupole moment Q (Stone, IAEA, INDC(NDS)-0833, 2021).", "Spin–orbit coupling is left out, which can move the gradients at and beside Pt and Au. In our tests it moved some heavy elements' by next to nothing, and Bi's in Bi₂Se₃ by over half.", "We haven't compared a gradient at Pt with measurement, so the known error doesn't cover it."], "caution": "Some of these results are doubtful; see the notes after them.", "values": {"sites": {"Sc": {"Vzz_1e21_V_per_m2": 2.07, "asymmetry": 0.19, "isotope": "45Sc", "quadrupole_coupling_size_MHz": 11.0, "highest_NQR_line_MHz": 2.35}, "Mg": {"Vzz_1e21_V_per_m2": -0.47, "asymmetry": 0.32, "isotope": "25Mg", "quadrupole_coupling_size_MHz": 2.26, "highest_NQR_line_MHz": 0.666}, "Pt": {"Vzz_1e21_V_per_m2": 9.6, "asymmetry": 0.0}, "Au": {"Vzz_1e21_V_per_m2": 13.7, "asymmetry": 0.0, "Vzz_axis": "along c", "isotope": "197Au", "quadrupole_coupling_size_MHz": 181, "highest_NQR_line_MHz": 90.7}}}, "structure": {"cell": {"a": 7.169, "c": 3.891}, "sites": [["Sc", "3f", 0.4143, 0, 0], ["Mg", "3g", 0.7432, 0, 0.5], ["Pt", "2d", "1/3", "2/3", 0.5], ["Au", "1a", 0, 0, 0]], "relaxed_in": "r²SCAN", "starting_structure": "a calculated one from the Open Quantum Materials Database"}, "ground_state": {"method": "r²SCAN", "program": "dft", "energy_above_hull_meV_per_atom": 28, "magnetic_order": "none"}, "notes_on_the_results": {"notes": ["By Löwdin's projections in the DFT code, Au's d orbitals hold 9.75 electrons, and dxy + dx²−y² − (dxz + dyz)/2 − dz² is −0.04, with z along the axis of Vzz. These counts move charge from anions to cations, so they compare only between sites with like neighbours, and to about 0.03 electron. A positive imbalance makes Vzz more positive, but uneven p orbitals, which aren't counted, often outweigh it.", "The gradient at Pt is what is left of large parts that cancel.", "The gradient at Au is less sure than the known error says. Those of linear gold(I) were 11 to 38% too small, and those of square-planar gold(III) up to 1.9 mm/s off, most of all where the measured one is near zero.", "At Sc, Mg and Pt, a coarser mesh of k-points may change the gradient by up to a quarter, or by 0.04 × 10²¹ V/m² where it is small."]}, "run_times": {"this_property": ["r²SCAN single point with electric field gradients (9 atoms, 3,024 k-points): 3.2 min on 4 vCPUs (Intel Xeon).", "r²SCAN single point with electric field gradients on a coarser k-mesh as a check (9 atoms, 1,296 k-points): 38 s on 4 vCPUs (Intel Xeon).", "r²SCAN single point (9 atoms, 637 k-points): 25 s on 4 vCPUs (AMD EPYC).", "Together these used 17 vCPU-minutes."]}}